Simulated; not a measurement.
{"formula": "Ba2HoInSe5", "space_group": "Cmc2_1", "property": "surface energy and band edges", "of": {"face": "(0 1 0)", "termination": "Se, with InSe at 1.06 Å beneath it as cut"}, "method": {"name": "r²SCAN+rVV10 on a slab, with HSE06 for the band edges that are marked so", "program": "our DFT code", "known_error": "In our tests on ten faces, ionisation energies were on average 0.4 eV off in HSE06 and 0.8 in r²SCAN, and up to 1.1 and 1.7 too low (MgO), and seven faces' affinities 0.3 and 0.4 eV off on average, and up to 0.9 and 1.2; the surface energy is untested."}, "notes": ["The band edges are the crystal's own, and leave out the face's states in the gap.", "The cut isn't flat, but goes round some atoms.", "The cut breaks 10.6 Ba–Se (3.27 to 3.60 Å) bonds per nm², for the two new faces together.", "The band edges leave out the 4f levels of Ho, which may really lie in the gap and set the ionisation energy or the affinity.", "The slab is bare and stoichiometric. A learned potential (PET-OMat) chose its cut and starting positions, from which r²SCAN+rVV10 relaxed it, with its middle held. A reconstruction may have been missed.", "The remaining notes are on the crystal's structure and ground state.", "Ho is calculated as trivalent, with its 4f electrons held in the core, so their moment and levels are left out. Its PAW file is pslibrary's, regenerated with an added f projector that was set by agreement with VASP.", "The gap in r²SCAN+rVV10 is typically 20 to 30% too narrow, by our tests."], "values": {"surface_energy_J_per_m2": 0.52, "ionisation_energy_eV": 6.02, "electron_affinity_eV": 4.42, "ionisation_energy_hse06_eV": 6.28, "electron_affinity_hse06_eV": 4.22, "gap_at_face_eV": 0.97, "filled_surface_states_above_valence_top_eV": 0.62, "tensile_surface_stress_averaged_over_directions_N_per_m": 0.4, "outer_atoms_move_out_from_slab_middle_A": {"Se": -0.03}}, "structure": {"cell": {"a": 4.256, "b": 18.779, "c": 13.309}, "sites": [["Ba", "4a", 0, 0.1175, 0], ["Ba", "4a", 0, 0.1329, 0.3686], ["Ho", "4a", 0, 0.2109, 0.6643], ["In", "4a", 0, 0.448, 0.2446], ["Se", "4a", 0, 0.0506, 0.6308], ["Se", "4a", 0, 0.2911, 0.0255], ["Se", "4a", 0, 0.3125, 0.3121], ["Se", "4a", 0, 0.356, 0.6815], ["Se", "4a", 0, 0.495, 0.9161]], "relaxed_in": "r²SCAN+rVV10", "starting_structure": "a calculated one from the Open Quantum Materials Database", "slab": {"atoms": 54, "thickness_A": 28.2, "surface_cell": {"a": 4.26, "b": 13.31, "gamma": 90.0}}}, "ground_state": {"method": "r²SCAN+rVV10", "program": "our DFT code", "energy_above_hull_meV_per_atom": 0, "magnetic_order_without_4f_moments": "none"}, "run_times": {"this_property": ["The learned potential PET-OMat, first guess at the structure, which DFT may not use (18 atoms): 9 s on 4 vCPUs (Intel Xeon).", "The learned potential PET-OMat, screening and relaxations of candidate slabs, 4 runs (at most 128 atoms): from 53 s (1 face) to 5.5 min (14 faces) on 16 vCPUs, summing to 9.6 min.", "Our DFT code, r²SCAN+rVV10 relaxation in a fixed cell, 4 runs (cell with vacuum): from 45 s (36 atoms, 8 k-points, 7 steps) to 3.5 min (144 atoms, 2 k-points, 7 steps) on 16 vCPUs (AMD EPYC), summing to 8.6 min.", "Our DFT code, r²SCAN+rVV10 single point, 11 runs: from 41 s (36 atoms, 10 k-points, cell with vacuum) to 5.5 min (54 atoms, 52 k-points, cell with vacuum) on 16 vCPUs, summing to 25 min.", "Our DFT code, r²SCAN+rVV10 single point, 5 runs: from 35 s (18 atoms, 30 k-points) to 52 s (18 atoms, 40 k-points) on 4 vCPUs, summing to 3.6 min.", "Our DFT code, r²SCAN+rVV10 single point with band energies, 2 runs (cell with vacuum): 2.5 min (54 atoms, 10 k-points, bands at 21 k-points) and 19 min (144 atoms, 4 k-points, bands at 9 k-points) on 16 vCPUs.", "Our DFT code, r²SCAN+rVV10 single point with band energies, 2 runs (18 atoms, 20 k-points, bands at 1 k-point): 19 to 21 s each on 4 vCPUs (AMD EPYC).", "Our DFT code, HSE06 single point, 2 runs: 1.8 min (18 atoms, 20 k-points) and 27 min (90 atoms, 1 k-point, cell with vacuum) on 32 vCPUs (Intel Xeon).", "Our DFT code, HSE06 single point (36 atoms, 3 k-points, cell with vacuum): 11 min on 16 vCPUs (AMD EPYC).", "Together these used 36 vCPU-hours.", "These runs were for 4 cuts of its faces together."]}}